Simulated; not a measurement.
{"formula": "CaFeV(P2O7)2", "space_group": "P1", "property": "Bader charges", "method": {"name": "r²SCAN+U (U = 2.5 eV on Fe and 1 eV on V), with Bader's analysis of the density", "program": "our DFT code", "known_error": "In our tests on over 100 crystals, our DFT code's and VASP's mean charges of an element differed by 0.01 e in the median, and by about 0.3 e at most, in perchlorates, where our DFT code's match a calculation with all the electrons."}, "notes": ["Sites are numbered by element in the order of the structure's list, and are given only where an element's atoms differ by 0.05 e or more.", "A Bader charge is not an oxidation state: in a salt it's usually smaller, and in an alloy it also counts how the atoms share the space.", "Our own script averages the atoms' charges, and gives any maximum of the density on a bond between two like atoms of a non-metal or metalloid to those atoms.", "The remaining notes are on the crystal's structure and ground state.", "In our tests on oxides, the gap in r²SCAN with a U missed measured ones by 0.5 eV on average, and was about as often too wide as too narrow.", "r²SCAN+U can choose the wrong magnetic order, or give one to a crystal that really has none."], "caution": "The crystal's structure or ground state is in some doubt; see the notes after the results.", "structure": {"cell": {"a": 4.868, "b": 7.059, "c": 8.245, "alpha": 88.1, "beta": 89.58, "gamma": 69.76}, "sites": [["Ca", "1a", 0.1931, -0.0391, -0.0016], ["Fe", "1a", 0.914, 0.4518, 0.13], ["V", "1a", 0.4863, 0.8822, 0.6069], ["P", "1a", 0.0944, 0.6364, 0.7906], ["P", "1a", 0.3042, 0.6729, 0.3035], ["P", "1a", 0.4949, 0.244, 0.8979], ["P", "1a", 0.9003, 0.079, 0.3955], ["O", "1a", 0.0861, 0.9059, 0.2682], ["O", "1a", 0.0938, 0.0695, 0.5401], ["O", "1a", 0.1175, 0.5421, 0.294], ["O", "1a", 0.2999, 0.2518, 0.0471], ["O", "1a", 0.2821, 0.7714, 0.7794], ["O", "1a", 0.315, 0.4123, 0.7683], ["O", "1a", 0.4447, 0.6673, 0.4642], ["O", "1a", 0.5071, 0.6539, 0.1551], ["O", "1a", 0.5414, 0.0448, 0.8172], ["O", "1a", 0.6345, 1.0248, 0.4386], ["O", "1a", 0.7786, 0.2731, 0.9438], ["O", "1a", 0.8699, 0.6789, 0.6586], ["O", "1a", 0.8301, 0.266, 0.2866], ["O", "1a", 0.973, 0.6528, 0.9632]], "relaxed_in": "r²SCAN+U (U = 2.5 eV on Fe and 1 eV on V)", "starting_structure": "a calculated one from the Alexandria database"}, "values": {"mean_charges_e": {"Ca": 1.66, "Fe": 2.07, "V": 2.08, "P": 3.88, "O": -1.52}, "charges_of_unlike_sites_e": {"O1": -1.61, "O2": -1.49, "O3": -1.47, "O4": -1.53, "O5": -1.52, "O6": -1.6, "O7": -1.5, "O8": -1.52, "O9": -1.55, "O10": -1.5, "O11": -1.55, "O12": -1.48, "O13": -1.5, "O14": -1.53}, "mean_basin_volumes_Å3": {"Ca": 12.4, "Fe": 7.8, "V": 8.1, "P": 2.8, "O": 15.8}}, "ground_state": {"method": "r²SCAN+U", "program": "our DFT code", "energy_above_hull_meV_per_atom": 27, "magnetic_order": "ferrimagnetic", "kind_of_order_is_decided_in_this_method": false}, "notes_on_the_results": {"notes": ["The remaining notes are on the crystal's structure and ground state.", "The crystal's relaxation moved far from the starting structure.", "Another structure of this formula, one from the Materials Project in space group P1 too but with its atoms arranged differently, lies 8 meV per atom below the crystal.", "The magnetic order is undecided, since the lowest states are too close to rank with confidence."]}, "run_times": {"this_property": ["Our DFT code, r²SCAN+U single point with Bader charges (21 atoms, 160 k-points, spin-polarised): 1.9 min on 16 vCPUs (AMD EPYC)."]}}